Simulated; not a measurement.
{"material": "amorphous Si₉₂Zr₈ oxynitride with 17% N", "nominal_atomic_percent": {"N": 11.02, "O": 53.81, "Si": 32.36, "Zr": 2.81}, "how_its_cells_were_made": "The learned potential PET-MAD-S 1.6 cooled 6 melts of about 100 atoms (starting temperature 4100 to 4500 K) at 89 to 99 K/ps, with its pressure corrected to DFT's, to 45% of their starting temperature, and then to 300 K in a few ps. VASP, in r²SCAN+rVV10 without spin, then relaxed each glass's atoms and volume at 0 K. Springs kept the hot anions from pairing. So fast a quench leaves more disorder than a real glass has, and the composition may really crystallise or unmix.", "cell": "Number 5 of 6. One cell's values scatter about the glass's.", "atoms_in_the_cell": {"N": 12, "O": 54, "Si": 33, "Zr": 3}, "structure": {"method": "A learned potential's quench, last relaxed in r²SCAN+rVV10 by our DFT code.", "cubic_cell_side_angstrom": 10.948, "positions_angstrom": {"N": [[0.07, 0.55, 5.44], [8.83, 1.95, 7.12], [0.81, 2.48, 7.26], [9.86, 6.03, 9.24], [7.25, 3.48, 5.8], [1.11, 9.08, 6.14], [9.75, 2.75, 4.65], [0.8, 5.23, 7.85], [1.11, 2.35, 1.2], [1.73, 9.35, 10.58], [9.28, 4.78, 6.53], [4.81, 10.33, 7.0]], "O": [[7.38, 1.52, 0.02], [3.83, 7.72, 10.82], [5.45, 0.58, 1.48], [10.7, 9.22, 8.68], [10.41, 9.21, 3.93], [3.03, 8.58, 8.42], [1.84, 8.1, 2.08], [3.5, 1.55, 8.41], [2.28, 10.1, 4.17], [2.54, 0.65, 6.31], [6.6, 0.73, 5.45], [10.71, 0.23, 10.75], [1.3, 0.27, 8.65], [10.27, 7.29, 6.82], [7.29, 3.93, 8.55], [8.6, 5.02, 3.61], [5.91, 1.87, 7.54], [8.7, 7.99, 10.92], [10.06, 1.02, 2.28], [5.36, 0.35, 9.66], [7.95, 2.33, 2.61], [1.53, 4.07, 5.44], [8.41, 7.68, 4.48], [7.51, 7.23, 6.96], [1.61, 6.75, 9.9], [8.65, 5.62, 0.84], [0.66, 4.39, 10.56], [8.42, 9.2, 2.24], [3.18, 3.95, 7.53], [4.88, 4.35, 10.03], [9.38, 3.05, 0.49], [3.83, 7.61, 3.72], [1.22, 10.67, 1.88], [5.6, 8.22, 8.42], [3.78, 5.31, 4.92], [3.23, 1.35, 2.71], [6.06, 6.6, 4.83], [1.47, 6.22, 4.12], [4.87, 10.62, 3.97], [6.36, 7.86, 1.5], [10.71, 4.59, 2.09], [9.98, 7.04, 2.57], [3.67, 9.79, 1.71], [4.69, 5.51, 1.54], [3.88, 3.08, 0.99], [7.21, 6.45, 9.55], [9.38, 9.62, 6.39], [4.08, 7.76, 6.22], [8.7, 0.26, 4.25], [6.45, 9.1, 5.34], [5.46, 5.77, 7.61], [2.47, 3.91, 3.02], [7.02, 9.93, 0.06], [6.59, 3.75, 0.99]], "Si": [[10.39, 1.98, 6.19], [4.88, 0.69, 8.15], [9.15, 1.63, 3.46], [8.25, 3.67, 7.34], [2.57, 8.04, 9.88], [0.57, 10.23, 9.68], [6.25, 0.37, 0.07], [10.18, 5.85, 7.5], [0.58, 5.59, 9.5], [4.29, 0.14, 2.53], [2.02, 1.32, 7.69], [7.6, 8.72, 0.92], [9.83, 10.37, 5.03], [7.14, 7.65, 5.44], [7.2, 1.86, 6.37], [9.24, 8.28, 3.26], [4.35, 8.72, 7.51], [7.84, 2.71, 1.01], [4.46, 6.77, 4.98], [10.91, 3.59, 0.82], [9.43, 5.55, 2.29], [5.59, 10.44, 5.42], [8.63, 6.47, 10.35], [1.57, 10.6, 5.53], [2.08, 9.47, 1.29], [8.69, 4.1, 4.96], [2.66, 2.68, 1.98], [10.67, 8.83, 7.09], [6.48, 6.88, 8.18], [5.04, 4.18, 0.68], [1.64, 4.0, 7.05], [2.32, 4.87, 4.31], [0.29, 0.84, 1.23]], "Zr": [[5.12, 3.95, 8.18], [4.46, 7.43, 1.7], [1.62, 8.18, 4.14]]}}, "density": {"method": "The volume that VASP's r²SCAN+rVV10 gave after the learned potential's quench.", "known_error": "It was 4% from the measured density (root mean square) in 45 oxide glasses and dense films.", "g_per_cm3": 2.82}, "thermal_conductivity": {"method": "Calculated by the harmonic theory of Allen and Feldman, in r²SCAN+rVV10 without spin, by our plane-wave PAW DFT code. That relaxed the cell's atoms again at its volume, to 0.003 eV/Å, and found its force constants by perturbation theory, at 500 eV and Γ. They were interpolated to 4×4×4 wavevectors, with the long-ranged forces of the Born charges. A mode's diffusivity sums its couplings to the others by the heat flux, and we gave that sum's delta function a Gaussian's standard deviation of 1.5 meV, which is four spacings of the lower half of the modes. The modes have Bose–Einstein statistics, and the structure is frozen at every temperature. Anharmonicity, the long free paths of sound waves, any electrons' heat and a film's interfaces are left out.", "known_error": "It usually reads low, and it failed its check on films. For about 55 bulk oxide glasses at room temperature, it gave a median 0.8 of the measured value, and 0.65 to 1.1 for eight in ten. About a quarter of those were measured as diffusivities, which we multiplied by our own heat capacities. For 19 oxide and nitride films the median was 0.8 too, but that range was 0.5 to 1.6, and it predicted the changes between one laboratory's films no better than assuming none. In–Zn and In–Ga–Zn oxides read 0.45 to 0.75, and no oxide of Hf or Zr could be checked. Other temperatures are nearly unchecked, and the cold values can be much lower still, as Si₃N₄'s was at 100 K.", "at_300_k_w_per_m_k": 1.02, "along_x_y_and_z_at_300_k_w_per_m_k": [0.874, 1.07, 1.11], "by_temperature_w_per_m_k": {"100 K": 0.465, "150 K": 0.675, "200 K": 0.826, "250 K": 0.937, "300 K": 1.02, "400 K": 1.14, "500 K": 1.21, "600 K": 1.26}}, "dielectric_response": {"method": "Perturbation theory in r²SCAN+rVV10 by our DFT code, on a shifted 2×2×2 mesh, with the ions' part from the harmonic modes at Γ. One soft mode can dominate that part in a cell.", "known_error": "These weren't themselves checked against measurements. In 356 oxide cells both constants were a median 2% above those of a method in VASP, whose static constant erred by about 25% against measured oxides. That one was 1.6 to 1.8 times too high for five of nine films with much La or Zr, and only 0.4 to 0.6 of the four highest measured constants, those of Nb₂O₅, SrTa₂O₆, LaLuO₃ and a bismuth borate.", "electronic_dielectric_constant": 2.76, "static_dielectric_constant": 6.03, "mean_born_charges_e": {"N": -2.09, "O": -1.82, "Si": 3.32, "Zr": 4.58}}, "run_times": ["r²SCAN+rVV10 relaxation, perturbation theory with a field and Allen–Feldman sums in our DFT code (102 atoms): 446 s on 16 vCPUs (AMD EPYC)."]}